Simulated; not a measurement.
{"formula": "Ag3Ga2Sn2", "space_group": "P-1", "property": "relaxed structure and formation energy", "method": {"name": "r²SCAN", "program": "dft", "known_error": "On alloys and other crystals with few anions or none in our tests, it missed measured formation enthalpies by 0.05 eV per atom and volumes by 1.5% on average. Its competing phases and elements may have used any of our builds. Put on one zero, their energies agreed within 0.13 meV per atom in nine of ten, but about one magnetic run in fifty ended in another state."}, "notes": ["The values with spin–orbit coupling rest on a further run, with no atom moved. All the others leave it out.", "The hull is built from a list of measured and predicted phases of these elements, in the same method. Most of those were relaxed by a learned potential and then loosely by DFT, which in a few left the potential's cell as it was.", "In our tests the cohesive energies of 22 transition metals missed by 0.4 eV per atom on average, and a compound carries its elements' errors in proportion.", "The states at the Fermi level are averaged over about 0.1 eV.", "A label such as Ag1 counts that element's sites, in the structure's order.", "The formation energy is relative to fcc Ag, α-Ga and grey Sn.", "Our list of phases has no other structure of this formula, so none was compared.", "r²SCAN puts grey tin, the reference for Sn, about 0.1 eV per atom too far below white tin, the metal (against the real difference in Mehl et al., arXiv:2010.07168). So a metal's formation energy can be about 0.1 eV too high for each Sn atom, as our fit to measured intermetallics also finds, with a wide scatter. That changes its energy above the hull only where elemental Sn is a competing phase."], "caution": "Some of these results are doubtful; see the notes after them.", "structure": {"cell": {"a": 4.815, "b": 5.742, "c": 5.971, "alpha": 101.27, "beta": 110.19, "gamma": 98.28}, "sites": [["Ag", "1a", 0, 0, 0], ["Ag", "2i", 0.0058, 0.5108, 0.7575], ["Ga", "2i", 0.5166, 0.2976, 0.3352], ["Sn", "2i", 0.4576, 0.2112, 0.7942]], "relaxed_in": "r²SCAN", "before_relaxation": {"source": "a calculated one from the Alexandria database", "space_group": "P-1", "cell": {"a": 4.888, "b": 5.33, "c": 6.548, "alpha": 92.84, "beta": 111.22, "gamma": 104.31}, "sites": [["Ag", "1a", 0, 0, 0], ["Ag", "2i", 0.0143, 0.5556, 0.7289], ["Ga", "2i", 0.4918, 0.242, 0.3888], ["Sn", "2i", 0.4689, 0.241, 0.8332]]}}, "values": {"formation_energy_eV_per_atom": 0.124, "energy_above_hull_meV_per_atom": 132, "cohesive_energy_eV_per_atom": 2.85, "band_gap_eV": 0.0, "states_at_fermi_level_per_eV_per_atom": 0.33, "unenhanced_sommerfeld_coefficient_mJ_per_K2_per_mol_of_atoms": 0.78, "density_g_per_cm3": 7.86, "volume_Å3_per_atom": 21.13, "magnetic_order": "none", "formation_energy_with_spin_orbit_eV_per_atom": 0.125, "band_gap_with_spin_orbit_eV": 0.0, "states_at_fermi_level_with_spin_orbit_per_eV_per_atom": 0.33, "dimensions_of_bonding": 3, "is_polar": false, "nearest_neighbours_Å": {"Ag–Ga": 2.67, "Ga–Sn": 2.91}, "neighbours": {"Ag1": "2 Ga at 2.67 Å, 2 Ag at 2.91 Å and 4 Sn (2 at 3.01 and 2 at 3.08 Å)", "Ag2": "3 Ga (1 at 2.68, 1 at 2.70 and 1 at 2.81 Å), 3 Ag (1 at 2.91, 1 at 2.94 and 1 at 3.03 Å) and 3 Sn (1 at 2.94, 1 at 2.96 and 1 at 3.04 Å)", "Ga": "4 Ag at 2.67 to 2.81 Å, 1 Ga at 2.80 Å and 4 Sn at 2.91 to 3.08 Å", "Sn": "4 Ga at 2.91 to 3.08 Å and 5 Ag at 2.94 to 3.08 Å"}, "shortest_distances_of_other_pairs_Å": {"Sn–Sn": 3.6}, "lowest_mixture_of_other_formulas": [{"formula": "Ag3Ga", "space_group": "R3", "share_of_atoms": 0.571, "formation_energy_eV_per_atom": -0.014, "structure_is_by_analogy": true}, {"formula": "Sn", "share_of_atoms": 0.286}, {"formula": "Ga", "share_of_atoms": 0.143}], "energy_above_that_mixture_meV_per_atom": 132}, "notes_on_the_results": {"notes": ["DFT reaches this structure both by itself and after a learned potential has taken the relaxation's first steps. No distortion of lower symmetry was looked for, except any that an order of spins or orbitals brings, so the crystal may be unstable against one.", "The crystal's relaxation moved far from the starting structure.", "No lower state came from starting with parallel spins."]}, "run_times": {"relaxation_and_ground_state": ["The learned potential PET-MAD, first guess at the structure, which DFT may not use (7 atoms): 12 s on 4 vCPUs (AMD EPYC).", "r²SCAN single point, 3 runs (7 atoms): from 13 s (72 k-points, spin-polarised) to 17 s (75 k-points, spin-polarised) on 4 vCPUs (Intel Xeon), summing to 46 s.", "r²SCAN single point, 3 runs (7 atoms): from 9 s (240 k-points, spin-polarised, light settings) to 15 s (672 k-points) on 16 vCPUs (AMD EPYC), summing to 35 s.", "r²SCAN relaxation, 5 runs (7 atoms): from 6 s (112 k-points, 2 steps) to 25 s (672 k-points, 5 steps) on 16 vCPUs (AMD EPYC), summing to 66 s.", "r²SCAN single point with band energies (7 atoms, 336 k-points, bands at 841 k-points): 16 s on 16 vCPUs (AMD EPYC).", "r²SCAN single point with density of states (7 atoms, 140 k-points, 1,120-point k-mesh for the density of states): 9 s on 16 vCPUs (AMD EPYC).", "r²SCAN+SOC single point with density of states (7 atoms, 140 k-points, 1,120-point k-mesh for the density of states): 42 s on 16 vCPUs (AMD EPYC).", "Together these used 49 vCPU-minutes."]}}